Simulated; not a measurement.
{"molecule": "Hf(NH2)3", "what": "How triamidohafnium ionises, takes up an electron and breaks into ions, in the gas", "formula": "H6HfN3", "ligands": {"NH2": "amido"}, "about": "Each species is calculated as one molecule in vacuum, in its lowest form found. Molecules are chosen to fill series, and some have never been made.", "series": ["The ions of M(NH2)3, in the gas", "The ions of Hf(NH2)2X, in the gas", "The ions of HfX3, in the gas", "The ions of HfCp₃₋ₙ(NH2)ₙ, in the gas", "The ions of HfF₃₋ₙ(NH2)ₙ, in the gas", "The ions of HfCl₃₋ₙ(NH2)ₙ, in the gas", "The ions of Hf(NH2)ₙ, in the gas", "The ions of Hf(NH2)₃₋ₙ(NMe2)ₙ, in the gas", "Ions by the loss of NH2 from M(NH2)3, in the gas", "Ions by the loss of NH2 from Hf(NH2)2X, in the gas", "Ions by the loss of X from Hf(NH2)2X, in the gas", "Ions by the loss of X from HfX3, in the gas", "Ions by the loss of NH2 from HfCp₃₋ₙ(NH2)ₙ, in the gas", "Ions by the loss of NH2 from HfCl₃₋ₙ(NH2)ₙ, in the gas", "Ions by the loss of NH2 from Hf(NH2)ₙ, in the gas", "Ions by the loss of NH2 from Hf(NH2)₃₋ₙ(NMe2)ₙ, in the gas"], "method": {"program": "PySCF 2.15.1, with density fitting. Our own code converges most of its orbitals, by direct minimisation, moves the atoms, and does some of its sums in a faster order.", "structures": "Relaxed in ωB97X-D3(BJ) and def2-TZVP (def2-SVP on C and H past 12 atoms), with core potentials beyond Kr, and with diffuse s and p functions for an anion. Differences of its forces gave the harmonic vibrations. Hirshfeld's charges and spins rest on spherical, spin-restricted Hartree–Fock atoms in their ground configurations, with fractional fillings.", "search": "A neutral's shapes, conformers and spins were searched with the learned potential OrbMol-v2, and then with DFT. Each ion was relaxed in its likely spins, first in def2-SVP, from the neutral's structure, from forms that the potential proposed and, with up to 8 atoms, from stretched and bent ones. It's the lowest form that any start reached, even if its bonds changed. Other isomers weren't searched for, and may lie lower.", "energies": "Differences of single points on those structures, with all electrons and scalar relativity (X2C), in x2c-TZVPPall with diffuse s, p and d functions (on H, x2c-TZVPall with a diffuse s). Each electronic state is the lowest found in ωB97X-D3(BJ), and the other methods start from it. Open shells are unrestricted, and so is a singlet where that was found to lower it. The main method is ωB97M-V, whose VV10 term is added after convergence, and B2GP-PLYP is a double hybrid. Each species has the spin that is lowest in ωB97M-V, unless all three other functionals put another lower. PBE0, and r²SCAN more so, tend to spread a hole or an extra electron too widely, which makes such ions too stable. An anion counts only if it holds its electron, in ωB97M-V and at its own structure, since the energy of one that doesn't depends on the basis.", "CCSD(T)": "On BHandHLYP's determinant of the same state, in x2c-QZVPPall with diffuse s to f functions (on H, x2c-TZVPPall with diffuse s and p). The empty orbitals are cut to the natural ones with fillings over about 10⁻⁴, and MP2 adds the rest. The valence is correlated, with the outer core of groups 1 to 12 and the filled d shell of groups 13 and 14. It isn't extrapolated to a complete basis.", "shared_terms": "Every method's value includes the same spin–orbit shift, from two-component X2C with Boettger's screening, in a split-valence basis, with 30% exact and 70% non-collinear Slater exchange, whose spin part is scaled where a transition metal's spin would otherwise change. In tests that scaling itself lowered a state by up to 0.14 eV (2% of an ionisation energy), and which states had it isn't recorded. The shift can also miss much of a degenerate level's lowering, which matters most in small radicals of heavy metals. Adiabatic values and thresholds are for 0 K, with the same unscaled zero-point energies. Vertical ones have none. An affinity is positive where the anion lies below the neutral.", "neutrals_whose_search_was_refined_in_PBE0-D3(BJ)_in_dft": ["Hf(NH2)3", "NH2"]}, "checks_against_measurements": ["On 24 measured vertical ionisation energies of transition metals' compounds (d⁰ and d¹⁰ halides and oxides, metallocenes and two carbonyls), ωB97M-V is off by a mean of 0.22 eV (2.3%), which passes the limit of 5% that was set beforehand, as do its trends. It had no case like this one, so this counts as unchecked.", "On 23 measured adiabatic ionisation energies of transition metals' compounds (small oxides, carbonyls, Cp compounds and three monofluorides), ωB97M-V is off by a mean of 0.22 eV (2.9%), which passes the limit of 5% that was set beforehand, as do its trends. It had no case like this one, so this counts as unchecked.", "On 36 measured adiabatic electron affinities of transition metals' compounds (mostly oxides and carbonyls, with only two halides), ωB97M-V is off by a mean of 0.20 eV (9.8%), which passes the limit of 12% that was set beforehand, as do its trends. It had no case like this one, so this counts as unchecked.", "On 14 measured vertical detachment energies (two thirds of them of metal halides' closed-shell anions), ωB97M-V is off by a mean of 0.13 eV (2.7%), but that is too few to judge. It gave no value for 1 more. Its mean signed error is -2.0%, and its largest is 0.22 eV. Its differences between related molecules are 17% off, and 5 of the 5 that are clearly not zero have the right sign. The other methods' mean errors are PBE0-D3(BJ) 11.1% on 14, r²SCAN-D4 15.0% on 14, B2GP-PLYP-D3(BJ) 5.4% on 14, CCSD(T) 1.2% on 14.", "On 16 measured thresholds of dissociative ionisation (of halomethanes, three hydrides and three carbonyls), ωB97M-V is off by a mean of 0.25 eV (2.1%), which passes the limit of 3% that was set beforehand, as do its trends. It had no case like this one, so this counts as unchecked.", "Vertical affinities and the other thresholds have no check of their own."], "check_of_the_search": "120 of these molecules, of up to 25 atoms, were drawn at random and calculated again from other starts, with twice the search. Of 63 main-group ones, 59 kept their ionisation energies and adiabatic affinity within 0.05 eV (about 0.5% of an ionisation energy), and in 1 a value changed by over 0.2 eV or only one search found the ion. Of 57 with a transition metal, 54 kept their ionisation energies and adiabatic affinity within 0.05 eV (about 0.5% of an ionisation energy), and in none a value changed by over 0.2 eV or only one search found the ion.", "check_in_a_second_code": "Psi4 1.11 repeated ωB97M-V's single points for 56 small molecules drawn at random, from its own first guess and with no search for the electronic state. Of 99 adiabatic ionisation energies and affinities, 88 agree within 0.02 eV (about 0.2% of an ionisation energy, or 1% of an affinity), and 9 differ by over 0.1 eV. In 8 of those Psi4's total energies are the higher, as they would be if it stopped in a higher state. The median difference is 0.3 meV. ", "ionisation": {"vertical_ionisation_energy": {"eV": {"ωB97M-V": 5.91, "PBE0-D3(BJ)": 5.97, "r²SCAN-D4": 6.02, "B2GP-PLYP-D3(BJ)": 5.9, "CCSD(T)": 5.95}, "agreement": "They agree on its sign, and span 0.12 eV (2% of ωB97M-V's).", "of_which_eV": {"spin–orbit": 0.0}}, "adiabatic_ionisation_energy": {"eV": {"ωB97M-V": 5.76, "PBE0-D3(BJ)": 5.79, "r²SCAN-D4": 5.83, "B2GP-PLYP-D3(BJ)": 5.78, "CCSD(T)": 5.86}, "agreement": "They agree on its sign, and span 0.10 eV (2% of ωB97M-V's).", "of_which_eV": {"zero-point": 0.09, "spin–orbit": -0.03}}, "the_ion's_relaxation_from_the_neutral's_structure_in_ωB97M-V_eV": -0.2, "the_orbital_that_is_emptied_in_ωB97M-V": {"percent_on": {"Hf 5d": 56, "Hf 6s": 38, "beyond the free atoms' filled and partly filled shells": 5}, "rms_radius_Å": 1.8, "without_that_electron_it_is_a": "singlet"}}, "attachment": {"vertical_electron_affinity": {"eV": {"ωB97M-V": 0.07, "PBE0-D3(BJ)": 0.09, "r²SCAN-D4": 0.0, "B2GP-PLYP-D3(BJ)": 0.23, "CCSD(T)": 0.33}, "agreement": "They leave its sign open, as one is within 0.05 eV of zero, and span 0.33 eV (471% of ωB97M-V's).", "of_which_eV": {"spin–orbit": 0.0}}, "adiabatic_electron_affinity": {"eV": {"ωB97M-V": 0.2, "PBE0-D3(BJ)": 0.15, "r²SCAN-D4": 0.08, "B2GP-PLYP-D3(BJ)": 0.32, "CCSD(T)": 0.42}, "agreement": "They agree on its sign, and span 0.34 eV (170% of ωB97M-V's).", "of_which_eV": {"zero-point": 0.07, "spin–orbit": 0.0}}, "anion's_vertical_detachment_energy": {"eV": {"ωB97M-V": 0.38, "PBE0-D3(BJ)": 0.35, "r²SCAN-D4": 0.29, "B2GP-PLYP-D3(BJ)": 0.47, "CCSD(T)": 0.59}, "agreement": "They agree on its sign, and span 0.30 eV (79% of ωB97M-V's).", "of_which_eV": {"spin–orbit": 0.0}}, "the_ion's_relaxation_from_the_neutral's_structure_in_ωB97M-V_eV": -0.06, "the_extra_electron's_orbital_in_the_relaxed_anion_in_ωB97M-V": {"percent_on": {"Hf 6s": 42, "Hf 5d": 38, "beyond the free atoms' filled and partly filled shells": 13}, "rms_radius_Å": 2.6, "without_that_electron_it_is_a": "doublet"}}, "breaking": {"a_threshold_is": "The least energy that an electron has to bring, for two parts at rest in their lowest forms. An ion can appear later than that, since no barrier or rate of breaking is calculated, and attachment happens only at the molecule's resonances, which aren't calculated either. A negative threshold means that the step gives out energy. To break a bond into neutrals or an ion pair, an electron usually has to excite the molecule first, which can take several eV more than the energy given. Only the breaks that are listed were calculated, and another, such as one within a ligand or the loss of H2 or HX, may need less.", "breaks": [{"parts": [{"species": "Hf(NH2)2", "name": "diamidohafnium", "spins": {"Hf(NH2)2": "singlet", "Hf(NH2)2⁺": "doublet", "Hf(NH2)2⁻": "doublet"}, "in_ωB97M-V_eV": {"adiabatic ionisation energy": 6.36, "adiabatic electron affinity": 0.05}}, {"species": "NH2", "name": "amino radical", "spins": {"NH2": "doublet", "NH2⁺": "triplet", "NH2⁻": "singlet"}, "in_ωB97M-V_eV": {"adiabatic ionisation energy": 11.11, "adiabatic electron affinity": 0.67}}], "thresholds": [{"bond dissociation energy at 0 K": "Hf(NH2)3 → Hf(NH2)2 + NH2", "eV": {"ωB97M-V": 4.25, "PBE0-D3(BJ)": 4.39, "r²SCAN-D4": 4.66, "B2GP-PLYP-D3(BJ)": 4.31, "CCSD(T)": 4.18}, "agreement": "They agree on its sign, and span 0.48 eV (11% of ωB97M-V's).", "of_which_eV": {"zero-point": -0.14, "spin–orbit": 0.02}}, {"dissociative ionisation": "e⁻ + Hf(NH2)3 → Hf(NH2)2⁺ + NH2 + 2 e⁻", "eV": {"ωB97M-V": 10.61, "PBE0-D3(BJ)": 10.49, "r²SCAN-D4": 10.54, "B2GP-PLYP-D3(BJ)": 10.56, "CCSD(T)": 10.66}, "agreement": "They agree on its sign, and span 0.17 eV (2% of ωB97M-V's).", "of_which_eV": {"zero-point": -0.12, "spin–orbit": 0.0}, "dissociation_energy_of_Hf(NH2)3⁺_into_these_in_ωB97M-V_eV": 4.85}, {"dissociative ionisation": "e⁻ + Hf(NH2)3 → Hf(NH2)2 + NH2⁺ + 2 e⁻", "eV": {"ωB97M-V": 15.36, "PBE0-D3(BJ)": 15.48, "r²SCAN-D4": 15.74, "B2GP-PLYP-D3(BJ)": 15.39, "CCSD(T)": 15.31}, "agreement": "They agree on its sign, and span 0.43 eV (3% of ωB97M-V's).", "of_which_eV": {"zero-point": -0.2, "spin–orbit": 0.02}, "dissociation_energy_of_Hf(NH2)3⁺_into_these_in_ωB97M-V_eV": 9.6}, {"dissociative attachment": "e⁻ + Hf(NH2)3 → Hf(NH2)2⁻ + NH2", "eV": {"ωB97M-V": 4.21, "PBE0-D3(BJ)": 4.18, "r²SCAN-D4": 4.24, "B2GP-PLYP-D3(BJ)": 4.22, "CCSD(T)": 4.07}, "agreement": "They agree on its sign, and span 0.17 eV (4% of ωB97M-V's).", "of_which_eV": {"zero-point": -0.2, "spin–orbit": -0.06}, "dissociation_energy_of_Hf(NH2)3⁻_into_these_in_ωB97M-V_eV": 4.41}, {"dissociative attachment": "e⁻ + Hf(NH2)3 → Hf(NH2)2 + NH2⁻", "eV": {"ωB97M-V": 3.58, "PBE0-D3(BJ)": 3.85, "r²SCAN-D4": 4.13, "B2GP-PLYP-D3(BJ)": 3.66, "CCSD(T)": 3.46}, "agreement": "They agree on its sign, and span 0.67 eV (19% of ωB97M-V's).", "of_which_eV": {"zero-point": -0.15, "spin–orbit": 0.02}, "dissociation_energy_of_Hf(NH2)3⁻_into_these_in_ωB97M-V_eV": 3.78}, {"ion pair": "e⁻ + Hf(NH2)3 → Hf(NH2)2⁺ + NH2⁻ + e⁻", "eV": {"ωB97M-V": 9.94, "PBE0-D3(BJ)": 9.95, "r²SCAN-D4": 10.01, "B2GP-PLYP-D3(BJ)": 9.92, "CCSD(T)": 9.94}, "agreement": "They agree on its sign, and span 0.09 eV (1% of ωB97M-V's).", "of_which_eV": {"zero-point": -0.13, "spin–orbit": 0.0}}]}], "notes": ["In ωB97M-V the lowest dissociative ionisation here is e⁻ + Hf(NH2)3 → Hf(NH2)2⁺ + NH2 + 2 e⁻, at 10.61 eV. It's the lowest in the other methods too.", "In ωB97M-V the lowest dissociative attachment here is e⁻ + Hf(NH2)3 → Hf(NH2)2 + NH2⁻, at 3.58 eV. It's the lowest in the other methods too."]}, "structures": [{"species": "Hf(NH2)3", "spin": "doublet", "⟨S²⟩_in_ωB97M-V": 0.75, "in_ωB97X-D3(BJ)": {"parts": [{"part": "Hf", "count": 1, "Hirshfeld_charge_e": 0.58, "Hirshfeld_spin": 0.94}, {"part": "NH2", "count": 3, "distances_Å": {"Hf–N": 2.044}, "Hirshfeld_charge_e": -0.19, "Hirshfeld_spin": 0.02}], "angles_degrees": {"N–Hf–N": [120]}, "zero_point_energy_eV": 1.964, "atoms_Å": "Hf 0.000 0.000 0.000; N -0.742 -1.186 1.490; H -0.455 -2.134 1.698; H -1.464 -0.930 2.152; N 1.472 -0.705 -1.230; H 1.904 -1.619 -1.181; H 1.899 -0.203 -1.998; N -0.732 1.891 -0.261; H -0.431 2.554 -0.964; H -1.460 2.330 0.287"}}, {"species": "Hf(NH2)3⁺", "spin": "singlet", "spins_relaxed": ["singlet", "triplet"], "starts_relaxed": {"by the learned potential": 56, "by DFT": 3}, "in_ωB97X-D3(BJ)": {"parts": [{"part": "Hf", "count": 1, "Hirshfeld_charge_e": 1.15}, {"part": "NH2", "count": 3, "distances_Å": {"Hf–N": 1.987}, "Hirshfeld_charge_e": -0.05}], "angles_degrees": {"N–Hf–N": [116]}, "zero_point_energy_eV": 2.054, "atoms_Å": "Hf 0.000 0.000 0.000; N -1.902 -0.530 0.225; H -2.449 -0.448 1.076; H -2.472 -1.013 -0.462; N 1.037 0.250 1.676; H 0.651 0.358 2.609; H 2.048 0.208 1.764; N 0.970 -0.873 -1.498; H 0.545 -1.349 -2.288; H 1.975 -0.996 -1.568"}}, {"species": "Hf(NH2)3⁻", "spin": "singlet", "spins_relaxed": ["singlet", "triplet"], "starts_relaxed": {"by the learned potential": 56, "by DFT": 4}, "in_ωB97X-D3(BJ)": {"parts": [{"part": "Hf", "count": 1, "Hirshfeld_charge_e": 0.01}, {"part": "NH2", "count": 2, "distances_Å": {"Hf–N": 2.071}, "Hirshfeld_charge_e": -0.35}, {"part": "NH2", "count": 1, "distances_Å": {"Hf–N": 2.074}, "Hirshfeld_charge_e": -0.31}], "angles_degrees": {"N–Hf–N": [114, 127]}, "zero_point_energy_eV": 1.897, "atoms_Å": "Hf 0.000 0.000 0.000; N 1.993 0.560 0.026; H 2.621 0.915 -0.681; H 2.536 0.191 0.807; N -0.967 -1.143 -1.431; H -0.952 -1.146 -2.441; H -1.323 -2.038 -1.094; N -1.251 1.322 0.994; H -0.949 2.063 1.613; H -2.262 1.304 0.971"}}], "run_times": ["ωB97X-D3(BJ) relaxations of a neutral species, with its vibrations, and its single points in four functionals and with spin–orbit coupling, and its ions at that structure, its Hartree–Fock orbitals and its dipole in small fields, in PySCF, 3 runs (3 to 10 atoms): 36 to 1,112 s each on 4 vCPUs (AMD EPYC, Intel Xeon).", "CCSD(T) in a quadruple-zeta basis, in PySCF, 6 runs (10 atoms): 115 to 592 s each on 16 vCPUs (AMD EPYC).", "search over the ions' shapes, conformers and spins, with the learned potential OrbMol-v2, 3 runs (3 to 10 atoms): 16 to 72 s each on 4 vCPUs (AMD EPYC).", "ωB97X-D3(BJ) relaxations of a cation, with its vibrations, and its single points in four functionals and with spin–orbit coupling, in PySCF, 3 runs (3 to 10 atoms): 22 to 587 s each on 4 vCPUs (AMD EPYC).", "ωB97X-D3(BJ) relaxations of an anion, with its vibrations, and its single points in four functionals and with spin–orbit coupling, in PySCF, 3 runs (3 to 10 atoms): 26 to 929 s each on 4 vCPUs (AMD EPYC).", "search over shapes, conformers and spins, with the learned potential OrbMol-v2 (7 atoms): 32 s on 4 vCPUs (AMD EPYC).", "CCSD(T) in a quadruple-zeta basis, in PySCF, 3 runs (7 atoms): 160 to 540 s each on 8 vCPUs (AMD EPYC).", "CCSD(T) in a quadruple-zeta basis, in PySCF, 3 runs (3 atoms): 9 to 10 s each on 4 vCPUs (AMD EPYC)."]}